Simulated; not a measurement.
{"formula": "SrCo2Si", "space_group": "R-3m", "property": "electric field gradients and quadrupole couplings", "method": {"name": "r²SCAN", "program": "dft", "known_error": "In our tests on 74 crystals, none a known magnet or with a U, 83 quadrupole couplings lay typically 10% from the measured ones, but small ones can be far off, and in four salts with nearly degenerate d orbitals Fe's Mössbauer splittings were mostly 1.6 to 3 times too large."}, "notes": ["The gradients are for atoms at rest. Vzz is the tensor's principal value of largest size. A coupling is the size of eQVzz/h, for the isotope's tabulated quadrupole moment Q (Stone, IAEA, INDC(NDS)-0833, 2021).", "The gradients are those of the magnetic state, whose order, uneven filling of the orbitals or slight distortion can give a site a gradient or an asymmetry that the structure's symmetry forbids. Where it makes a site's atoms differ, the largest is given. An NQR line leaves out the hyperfine field of that order, which would split it.", "The remaining notes are on the crystal's structure and ground state.", "r²SCAN puts the magnetic metals Cr, Fe and Co too low in energy beside many of their compounds, so one that has been made can seem unstable, most of all where that element is among its competing phases.", "r²SCAN can give a metal moments that are too large, or that the real one lacks, and can choose the wrong order."], "caution": "Some of these results are doubtful; see the notes after them.", "structure": {"cell": {"a": 4.067, "c": 16.238}, "sites": [["Sr", "3a", 0, 0, 0], ["Co", "6c", 0, 0, 0.1784], ["Si", "3b", 0, 0, 0.5]], "relaxed_in": "r²SCAN", "starting_structure": "a calculated one from the Alexandria database"}, "values": {"sites": {"Sr": {"Vzz_1e21_V_per_m2": -11.1, "asymmetry": 0.0, "isotope": "87Sr", "quadrupole_coupling_size_MHz": 81.8, "highest_NQR_line_MHz": 13.6}, "Co": {"Vzz_1e21_V_per_m2": 4.4, "asymmetry": 0.0, "Vzz_axis": "along c", "isotope": "59Co", "quadrupole_coupling_size_MHz": 44.7, "highest_NQR_line_MHz": 9.58}, "Si": {"Vzz_1e21_V_per_m2": 5.27, "asymmetry": 0.0}}}, "ground_state": {"method": "r²SCAN", "program": "dft", "energy_above_hull_meV_per_atom": 32, "magnetic_order": "antiferromagnetic", "kind_of_order_is_decided_in_this_method": false}, "notes_on_the_results": {"notes": ["By Löwdin's projections, Co's d orbitals hold 7.83 electrons, and dxy + dx²−y² − (dxz + dyz)/2 − dz² is −0.19, with z along the axis of Vzz. These counts move charge from anions to cations, so they compare only between sites with like neighbours, and to about 0.03 electron. A positive imbalance makes Vzz more positive, but uneven p orbitals, which aren't counted, often outweigh it.", "At Sr and Si, a coarser mesh of k-points may change the gradient by up to a quarter, or by 0.04 × 10²¹ V/m² where it is small.", "The remaining notes are on the crystal's structure and ground state.", "The magnetic order is undecided, since the lowest states are too close to rank with confidence."]}, "run_times": {"this_property": ["r²SCAN single point with electric field gradients, 2 runs (8 atoms, spin-polarised): 39 s (1,250 k-points) and 60 s (2,646 k-points) on 16 vCPUs (Intel Xeon).", "r²SCAN single point (8 atoms, 1,568 k-points, spin-polarised): 72 s on 16 vCPUs (Intel Xeon).", "Together these used 46 vCPU-minutes."]}}